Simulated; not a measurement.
{"formula": "Ti3CoZn2", "space_group": "P4/mmm", "property": "magnetic ground state among collinear orders", "method": {"name": "r²SCAN", "program": "dft", "known_error": "On metals of V to Ni other than oxides and halides in our tests, it told rightly whether a magnet has a net moment or is an antiferromagnet in 82 of 96, made strong magnets' net moments 14% too large on average, and gave moments to 13 of 22 that have no magnetic order. Its competing phases and elements may have used any of our builds. Put on one zero, their energies agreed within 0.13 meV per atom in nine of ten, but about one magnetic run in fifty ended in another state."}, "notes": ["The moments are spins alone, and a site's is that within a sphere whose radius is about 0.4 of its atom's shortest bond.", "A label such as Ti1 counts that element's sites, in the structure's order.", "The polarisation is averaged over about 0.1 eV.", "Moments that are too large can reverse the polarisation's sign, as they do in iron.", "r²SCAN puts the magnetic metals Cr, Fe and Co too low in energy beside many of their compounds, so one that has been made can seem unstable, most of all where that element is among its competing phases.", "In our tests r²SCAN made most magnetic metals' net moments too large, a few by over half. A weak moment can be several times too large, and even a large one may not be real."], "caution": "Some of these results are doubtful; see the notes after them.", "values": {"magnetic_order": "ferrimagnetic", "kind_of_order_is_decided_in_this_method": true, "net_moment_μB_per_formula_unit": 1.45, "magnetisation_T": 0.19, "site_moments_μB": {"Ti1": -0.72, "Ti2": 0.38, "Co": 1.48}, "spin_polarisation_at_fermi_level_percent": 72, "list_of_orders": [{"order": "the ground state's order (spins opposed in none of the Ti1–Ti1 pairs at 3.03 Å, none of the Co–Co pairs at 3.03 Å and all of the Co–Ti1 pairs at 5.28 Å)", "energy_meV_per_magnetic_atom": -59}, {"order": "spins opposed in none of the Ti1–Ti1 pairs at 3.03 Å, none of the Co–Co pairs at 3.03 Å and half of the Co–Ti1 pairs at 5.28 Å", "energy_meV_per_magnetic_atom": -13.7}, {"order": "parallel spins", "energy_meV_per_magnetic_atom": 0}]}, "structure": {"cell": {"a": 3.042, "c": 9.567}, "sites": [["Ti", "1a", 0, 0, 0], ["Ti", "2g", 0, 0, 0.3485], ["Co", "1d", 0.5, 0.5, 0.5], ["Zn", "2h", 0.5, 0.5, 0.1763]], "relaxed_in": "r²SCAN", "starting_structure": "a calculated one from the Alexandria database"}, "ground_state": {"method": "r²SCAN", "program": "dft", "energy_above_hull_meV_per_atom": 30}, "notes_on_the_results": {"notes": ["By their coarse meshes of k-points, the list's energies can be several meV off.", "This is the lowest state found from nine collinear starts. The list's distances and energies, per Co, are from rougher runs with fewer k-points, on the structure relaxed from parallel spins. With the two compared states relaxed and with the full k-points, this state lies 61 meV per Co below parallel spins. The list leaves out further states, from +17.6 up."]}}